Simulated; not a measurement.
{"formula": "Mg2NiAuN", "space_group": "P4/mmm", "property": "Mössbauer parameters", "of": {"nucleus": "197Au"}, "method": {"name": "r²SCAN", "program": "dft", "known_error": "Those of linear gold(I) were 11 to 38% too small, and those of square-planar gold(III) up to 1.9 mm/s off, most of all where the measured one is near zero. These runs use the DFT code's usual PAW data, as the ground state did."}, "notes": ["The hyperfine field rests on the calculated magnetic order, leaves out its orbital and dipolar parts, which can be as large, and isn't given as a value. It has hardly been tested at this nucleus, and may be several times off.", "Spin–orbit coupling is left out, which can move the gradients at and beside Au. In our tests it moved some heavy elements' by next to nothing, and Bi's in Bi₂Se₃ by over half.", "The gradients are those of the magnetic state, whose order, uneven filling of the orbitals or slight distortion can give a site a gradient or an asymmetry that the structure's symmetry forbids.", "The line was fitted to shifts from −1.47 to +2.45 mm/s, so one outside that range may be further off.", "The remaining notes are on the crystal's structure and ground state.", "r²SCAN can give a metal moments that are too large, or that the real one lacks, and can choose the wrong order."], "values": {"sites": {"Au": {"isomer_shift_mm_per_s": null, "quadrupole_splitting_mm_per_s": -0.87, "Vzz_1e21_V_per_m2": -8.24, "asymmetry": 0.03, "Vzz_axis": "along c", "contact_hyperfine_field_T": null}}}, "structure": {"cell": {"a": 4.332, "c": 3.654}, "sites": [["Mg", "2e", 0, 0.5, 0.5], ["Ni", "1a", 0, 0, 0], ["Au", "1c", 0.5, 0.5, 0], ["N", "1b", 0, 0, 0.5]], "relaxed_in": "r²SCAN", "starting_structure": "a calculated one from the Alexandria database"}, "ground_state": {"method": "r²SCAN", "program": "dft", "energy_above_hull_meV_per_atom": 109, "magnetic_order": "antiferromagnetic"}, "notes_on_the_results": {"notes": ["The parameters are for atoms at rest. Velocities are for the γ ray of 77.3 keV. The splitting has the sign of eQVzz, for the ground level's tabulated quadrupole moment Q of +547 mb (Stone, IAEA, INDC(NDS)-0833, 2021).", "At Au the isomer shift comes out as +6.32 mm/s.", "At Au the calculation gives a contact hyperfine field of zero.", "By Löwdin's projections in the DFT code, Au's d orbitals hold 9.85 electrons, and dxy + dx²−y² − (dxz + dyz)/2 − dz² is +0.01, with z along the axis of Vzz. These counts move charge from anions to cations, so they compare only between sites with like neighbours, and to about 0.03 electron. A positive imbalance makes Vzz more positive, but uneven p orbitals, which aren't counted, often outweigh it.", "The isomer shift is against a source in Pt, from the density at the nucleus by a straight line that is fitted to the measured shifts of 12 sites. It misses those by nearly a fifth of their range, so the shift isn't given as a value."]}, "run_times": {"this_property": ["r²SCAN single point with electric field gradients (10 atoms, 2,816 k-points, spin-polarised): 2.5 min on 16 vCPUs (Intel Xeon).", "r²SCAN single point with electric field gradients on a coarser k-mesh as a check (10 atoms, 1,430 k-points, spin-polarised): 54 s on 16 vCPUs (Intel Xeon).", "r²SCAN single point (10 atoms, 640 k-points, spin-polarised): 42 s on 16 vCPUs (AMD EPYC).", "Together these used 65 vCPU-minutes."]}}